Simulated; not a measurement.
{"formula": "LaCo5Ga7", "space_group": "Imm2", "property": "magnetocrystalline anisotropy and orbital moments", "method": {"name": "r²SCAN with spin–orbit coupling, in the projected form, by second variation, summed by tetrahedra, without the spins' canting", "program": "dft", "known_error": "On 20 ferromagnetic metals in our tests, given their measured structures and orders, it had the measured easy direction for 16 and the anisotropy constant within a factor of two for 10, but another order can reverse its sign. r²SCAN has no unique form for spins that can tilt. On 60 random magnets with small cells, in the DFT code but with smearing, older PAW data and coarser k-meshes, the spin–orbit part in its multicollinear form, which we trust less, differed from the projected form's by a median of 21%, and had the other sign for 6."}, "notes": ["The anisotropy field is 2K/M, the magnetic hardness is √(K/μ₀M²), and the bound on the energy product is for a coercivity as large as that field.", "The anisotropy is for 0 K, and includes the dipolar energy. We haven't tested the orbital moments against measurements.", "An element's sites are numbered as they come in the structure.", "The remaining notes are on the crystal's structure and ground state.", "r²SCAN puts the magnetic metals Cr, Fe and Co too low in energy beside many of their compounds, so one that has been made can seem unstable, most of all where that element is among its competing phases.", "r²SCAN can give a metal moments that are too large, or that the real one lacks, and can choose the wrong order."], "structure": {"cell": {"a": 4.998, "b": 8.73, "c": 8.719}, "sites": [["La", "2a", 0, 0, 0], ["Co", "2b", 0, 0.5, 0.2695], ["Co", "8e", 0.2454, 0.2488, 0.7534], ["Ga", "2a", 0, 0, 0.3517], ["Ga", "2a", 0, 0, 0.6581], ["Ga", "2b", 0, 0.5, 0.7403], ["Ga", "4d", 0, 0.2801, 0.4966], ["Ga", "4d", 0, 0.3498, 0.0125]], "relaxed_in": "r²SCAN", "starting_structure": "a calculated one from the Alexandria database"}, "values": {"anisotropy_constant_MJ_per_m3": 0.25, "anisotropy_energy_meV_per_magnetic_atom": 0.059, "easy_axis": "b", "hard_axis": "a", "direction_is_clear_of_the_k_point_error": true, "anisotropy_field_T": 1.3, "magnetic_hardness_parameter": 1.2, "bound_on_the_energy_product_kJ_per_m3": 43, "spin_magnetisation_T": 0.46, "orbital_moments_μB": {"spins along b": {"La": -0.01, "Co1": 0.082, "Co2": 0.071, "Ga1": -0.001, "Ga2": -0.001, "Ga4": -0.003, "Ga5": -0.003}, "spins along c": {"La": -0.006, "Co1": 0.077, "Co2": 0.07, "Ga1": -0.003, "Ga2": -0.003, "Ga4": 0.002, "Ga5": 0.0}}}, "ground_state": {"method": "r²SCAN", "program": "dft", "energy_above_hull_meV_per_atom": 63, "magnetic_order": "ferromagnetic"}, "notes_on_the_results": {"notes": ["Spin–orbit coupling is added to the collinear state by second variation. In r²SCAN the spin moments within atomic spheres are Co1 1.81, Co2 1.60, Ga1 −0.04, Ga2 −0.05, Ga5 −0.04 μB.", "The easiest direction is b. Spins along c cost 0.059 meV per magnetic atom more, and along a, the hardest, 0.108. The barrier between the first two is K = 0.247 MJ/m³, to within about 0.054 from the k-points and how they are summed.", "In meV per magnetic atom, the energy along c less that along b is made of +0.041 from spin–orbit coupling in second variation with smearing, +0.004 from removing the smearing and +0.014 from the dipolar fields between the atoms (without a sample's shape). Half the change in each element's spin–orbit energy is La +0.001, Co +0.039, Ga +0.001. That splits what two elements cause together equally between them, and would add up to the first part if second order were exact.", "Orbital moments are means over a site's atoms, projected on orthogonalised (Löwdin) atomic orbitals, in second variation, and positive where parallel to the atom's spin.", "The dipolar part is summed over the spin density of the run without spin–orbit coupling. It leaves out each atom's field on itself, taking an atom to be all the points that lie nearest to it.", "In its projected form, r²SCAN sees the spin density only along the direction that is being tested, so a tilt of the spins away from that direction has no exchange field. Symmetry lets the spins cant when they lie along some of these directions. The projected form leaves out the energy of that canting, which can exceed the whole anisotropy, and reverse its sign.", "The finest k-mesh has 2,400 points. The directions' energies are summed on it by tetrahedra, which have no smearing but converge more slowly with the k-mesh. The density, the spin and orbital moments and the elements' shares have a Gaussian smearing of 0.1 eV. The PAW data and the cutoff, of 561 eV, are the defaults of the DFT code."]}, "run_times": {"this_property": ["r²SCAN single point (13 atoms, 300 k-points, spin-polarised): 70 s on 8 vCPUs (Intel Xeon).", "NumPy and SciPy, dipolar sum over the spin density: 5 s on 8 vCPUs (Intel Xeon).", "r²SCAN single point with force-theorem magnetic anisotropy, continued from the converged state (13 atoms, 300 k-points, 2,400-point k-mesh for the non-self-consistent bands, spin-polarised): 8.1 min on 8 vCPUs (Intel Xeon).", "Together these used 75 vCPU-minutes."]}}